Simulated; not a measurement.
{"formula": "Cs3PbBi2", "space_group": "Ibam", "property": "plasma frequency and Fermi velocity", "method": {"name": "r²SCAN+rVV10", "program": "The DFT code and BoltzTraP2 26.3.1", "known_error": "In our tests on 28 metals, its plasma frequencies missed the measured ones by 13% in the median and were mostly too high, most of all in the magnets Fe and FeSn, at 1.7 and 2.6 times the measured."}, "notes": ["BoltzTraP2 interpolated the bands from 165 irreducible k-points. The sums over the Fermi surface are at 300 K, without spin–orbit coupling. The plasma frequency is Drude's, unscreened. All electrons are taken to have one mean free path λ, which isn't calculated. Correlations that make electrons heavier are left out."], "values": {"plasma_frequency_eV": 1.58, "rms_fermi_velocity_1e5_m_per_s": 3.27, "resistivity_times_mean_free_path_1e-16_ohm_m2": 66.8, "lowest_plasma_frequency_eV": 0.57, "highest_plasma_frequency_eV": 2.42, "resistivity_times_mean_free_path_along_best_axis_1e-16_ohm_m2": 30.0, "resistivity_times_mean_free_path_along_worst_axis_1e-16_ohm_m2": 480}, "structure": {"cell": {"a": 9.061, "b": 16.926, "c": 7.852}, "sites": [["Cs", "4a", 0, 0, 0.25], ["Cs", "8j", 0.2178, 0.3298, 0], ["Pb", "4b", 0.5, 0, 0.25], ["Bi", "8j", 0.1918, 0.6051, 0]], "relaxed_in": "r²SCAN+rVV10", "starting_structure": "a calculated one from the Alexandria database"}, "ground_state": {"method": "r²SCAN+rVV10", "program": "dft", "energy_above_hull_meV_per_atom": 84, "magnetic_order": "none"}, "notes_on_the_results": {"notes": ["The plasma frequency is 2.42 eV along c, 1.12 along a and 0.57 along b, with a root mean square of 1.58. On their own k-mesh, these sums have 0.45 states per eV and atom at the Fermi level.", "The resistivity times λ is 30.0 × 10⁻¹⁶ Ω m² along c, 105 along a and 480 along b, with a harmonic mean of 66.8."]}, "run_times": {"this_property": ["r²SCAN+rVV10 single point with band energies, 5 runs (12 atoms, 75 k-points): from 16 s (bands at 30 k-points) to 59 s (bands at 320 k-points) on 16 vCPUs (Intel Xeon), summing to 3.3 min.", "BoltzTraP2, band interpolation and Boltzmann transport, 3 runs (12 atoms, 3 bands): from 3 s (30 irreducible k-points) to 3 s (165 irreducible k-points) on 4 vCPUs (AMD EPYC), summing to 9 s.", "Together these used 53 vCPU-minutes."]}}